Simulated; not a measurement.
{"formula": "LuPdGe", "space_group": "Imm2", "property": "Bader charges", "method": {"name": "r²SCAN, with Bader's analysis of the density", "program": "our DFT code", "known_error": "In our tests on over 100 crystals, our DFT code's and VASP's mean charges of an element differed by 0.01 e in the median, and by about 0.3 e at most, in perchlorates, where our DFT code's match a calculation with all the electrons."}, "notes": ["Sites are numbered by element in the order of the structure's list, and are given only where an element's atoms differ by 0.05 e or more.", "A Bader charge is not an oxidation state: in a salt it's usually smaller, and in an alloy it also counts how the atoms share the space.", "Our own script averages the atoms' charges, and gives any maximum of the density on a bond between two like atoms of a non-metal or metalloid to those atoms.", "Electrons between the atoms, as in an electride, count as an atom's unless the density has a maximum there."], "structure": {"cell": {"a": 4.321, "b": 20.444, "c": 7.536}, "sites": [["Lu", "2a", 0, 0, 0], ["Lu", "2b", 0, 0.5, 0.0833], ["Lu", "4d", 0, 0.1664, 0.0757], ["Lu", "4d", 0, 0.3325, 0.9979], ["Pd", "4d", 0, 0.1052, 0.707], ["Pd", "4d", 0, 0.2689, 0.3641], ["Pd", "4d", 0, 0.4277, 0.7119], ["Ge", "4d", 0, 0.0655, 0.3822], ["Ge", "4d", 0, 0.2378, 0.6924], ["Ge", "4d", 0, 0.4074, 0.3798]], "relaxed_in": "r²SCAN", "starting_structure": "a calculated one from the Materials Project"}, "values": {"mean_charges_e": {"Lu": 1.69, "Pd": -1.05, "Ge": -0.65}, "charges_of_unlike_sites_e": {"Ge1": -0.58, "Ge2": -0.67, "Ge3": -0.69}, "mean_basin_volumes_Å3": {"Lu": 14.5, "Pd": 21.2, "Ge": 19.7}}, "ground_state": {"method": "r²SCAN", "program": "our DFT code", "energy_above_hull_meV_per_atom": 0, "magnetic_order": "none"}, "run_times": {"this_property": ["Our DFT code, r²SCAN single point with Bader charges (18 atoms, 288 k-points): 61 s on 16 vCPUs (AMD EPYC)."]}}